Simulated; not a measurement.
{"formula": "CaYIr4", "space_group": "F-43m", "property": "plasma frequency and Fermi velocity", "method": {"name": "r²SCAN", "program": "The DFT code and BoltzTraP2 26.3.1", "known_error": "In our tests on 28 metals, its plasma frequencies missed the measured ones by 13% in the median and were mostly too high, most of all in the magnets Fe and FeSn, at 1.7 and 2.6 times the measured."}, "notes": ["BoltzTraP2 interpolated the bands from 73 irreducible k-points. The sums over the Fermi surface are at 300 K, without spin–orbit coupling. The plasma frequency is Drude's, unscreened. All electrons are taken to have one mean free path λ, which isn't calculated. Correlations that make electrons heavier are left out."], "structure": {"cell": {"a": 7.531}, "sites": [["Ca", "4a", 0, 0, 0], ["Y", "4c", 0.25, 0.25, 0.25], ["Ir", "16e", 0.6251, 0.6251, 0.6251]], "relaxed_in": "r²SCAN", "starting_structure": "a calculated one from the Alexandria database"}, "values": {"plasma_frequency_eV": 3.48, "rms_fermi_velocity_1e5_m_per_s": 3.03, "resistivity_times_mean_free_path_1e-16_ohm_m2": 13.6}, "ground_state": {"method": "r²SCAN", "program": "dft", "energy_above_hull_meV_per_atom": 0, "magnetic_order": "none"}, "notes_on_the_results": {"notes": ["On their own k-mesh, these sums have 0.90 states per eV and atom at the Fermi level."]}, "run_times": {"this_property": ["r²SCAN single point with band energies, 3 runs (6 atoms, 432 k-points): from 10 s (bands at 35 k-points) to 34 s (bands at 320 k-points) on 4 vCPUs (AMD EPYC), summing to 63 s.", "BoltzTraP2, band interpolation and Boltzmann transport, 2 runs (6 atoms, 7 bands): 6 s (35 irreducible k-points) and 6 s (73 irreducible k-points) on 4 vCPUs (AMD EPYC).", "Together these used 5.0 vCPU-minutes."]}}